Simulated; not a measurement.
{"formula": "CuScHfSe4", "space_group": "Imma", "property": "point defect", "of": {"defect": "Mg on Cu's site"}, "method": {"name": "r²SCAN supercell at one k-point, searched from several starting structures in PBEsol, corrected for its size, and set against HSE06's band edges", "program": "VASP 6.6.1, with our DFT code for the band edges and the permittivity, and pydefect 0.10.1 for the correction", "known_error": "Twenty donors' levels were 0.15 eV from measured ones on average, but the seven deeper than 0.1 eV were 0.4 off and the worst 1.4; formation energies were 0.5 eV off for Schottky and Frenkel pairs, nearly all in halides, and a like calculation of neutral oxygen vacancies was 0.8 eV off; those tests had no host whose gap r²SCAN closes."}, "notes": ["Charges from +1 to −1 were calculated, in a supercell of 56 atoms whose images lie 10.9 Å apart. There, at one mean-value k-point, away from Γ, VASP relaxed ten defect structures with PBEsol, and then, with r²SCAN, the best at each charge that the defect held. A relaxation stops, often at its first step in the second functional, once it is predicted to gain under 4 meV more in the first or 8 meV in the second, and that gain is counted. One that runs out of steps may have up to 50 meV left. The size correction (after Kumagai and Oba) uses a static permittivity of 19 to 32 by axis, from our DFT code's perturbation theory with r²SCAN. That functional gives this crystal next to no gap, so the permittivity is a rough one, from a coarse k-mesh that avoids the points of high symmetry.", "The values leave out spin–orbit coupling.", "The remaining notes are on the crystal's structure and ground state.", "r²SCAN puts Cu's and Ag's filled d levels too high, so such a compound's gap is typically 0.6 to 1.1 eV too narrow, and can close."], "caution": "Some of these results are doubtful; see the notes after them.", "structure": {"cell": {"a": 7.692, "b": 7.707, "c": 10.906}, "sites": [["Cu", "4e", 0, 0.25, 0.6198], ["Sc", "4a", 0, 0, 0], ["Hf", "4c", 0.25, 0.25, 0.25], ["Se", "8h", 0, 0.0066, 0.2494], ["Se", "8i", 0.2443, 0.25, 0.0062]], "relaxed_in": "r²SCAN", "starting_structure": "a calculated one from the Alexandria database"}, "values": {"host_band_gap_eV": 0.59, "stable_charges": [1, 0], "further_charges_may_be_stable": true, "transition_levels": [{"charges": "+1/0", "above_valence_band_eV": 0.58, "below_conduction_band_eV": 0.01, "kind": "shallow donor"}], "formation_energy_with_fermi_level_at_valence_band_top_eV": {"+1": -0.04, "0": 0.54}, "formation_energy_with_fermi_level_in_mid_gap_eV": 0.25, "growth_for_these_energies": {"favours_the_defect": "most", "chemical_potentials_from_elements_at_0_K_eV": {"Mg": -2.36, "Cu": 0.0}, "in_equilibrium_with": ["elemental Cu", "solid HfSe₂ from the Materials Project", "solid MgSc₂Se₄ from the Materials Project"]}}, "ground_state": {"method": "r²SCAN", "program": "our DFT code", "energy_above_hull_meV_per_atom": 0, "magnetic_order": "none"}, "notes_on_the_results": {"notes": ["Aligned by the mean electrostatic potential, HSE06's valence-band top lies 0.38 eV below r²SCAN's, and its conduction-band bottom 0.18 eV above r²SCAN's, whose gap is 0.02 eV with the supercell's settings. Since its bands meet or nearly do, r²SCAN's edges needn't be the same states as HSE06's, so whatever rests on them is rough. Unless it is said below, a deep level stays put while those edges move, so its depth changes by that edge's shift.", "The level (+1/0) is shallow: no deeper state of its electron was found by a search that began in PBEsol, and a hydrogen-like model with a calculated band mass of 0.2 free-electron masses binds it by under 0.01 eV.", "At a charge of +1, it has 4 Se at 2.48 to 2.52 Å, where Cu had 4 Se at 2.40 to 2.44 Å.", "At a charge of −1 the extra electrons spread widely from each of the search's usual starting structures that settled in PBEsol, whose conduction band lies too low. So four distorted starting structures were relaxed again at a k-point where that band lies 0.58 eV higher. None gave a settled structure with those electrons localised in the gap. A DX centre isn't ruled out.", "With the Fermi level less than 0.04 eV above the valence-band top its energy is below zero, so it would form until it had pushed the Fermi level back.", "With so narrow a gap in r²SCAN the bands are far from parabolic, so the band mass is rough, and so is a shallow level's depth. Only the nearest neighbours are listed, so longer bonds may be left out."]}, "run_times": {"this_property": ["Our DFT code, r²SCAN single point (14 atoms, 3×3×3 k-mesh): 18 s on 4 vCPUs (Intel Xeon).", "Our DFT code, HSE06 single point, 2 runs (14 atoms, 48 k-points): 1.9 to 3.6 min each on 16 vCPUs (Intel Xeon).", "Our DFT code, HSE06 single point with band energies (14 atoms, 48 k-points, bands at 4 k-points): 4.6 min on 16 vCPUs (Intel Xeon).", "Our DFT code, r²SCAN single point with band energies (14 atoms, 4×4×4 k-mesh, bands at 4 k-points): 27 s on 4 vCPUs (Intel Xeon).", "Our DFT code, r²SCAN DFPT permittivity and Born charges with their ground state (14 atoms, 3×3×3 k-mesh): 7.3 min on 16 vCPUs (Intel Xeon).", "Our DFT code, r²SCAN DFPT Γ-point phonons with their ground state (14 atoms, 3×3×3 k-mesh): 34 min on 16 vCPUs (Intel Xeon).", "pydefect, finite-size charge corrections, 9 runs: 2 to 3 s each on 4 vCPUs (AMD EPYC), summing to 24 s.", "Its runs, timed or not, include those on the perfect crystal, and any on an element, but not those behind its hull of competing phases."]}}